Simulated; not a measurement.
{"formula": "LaTaON2", "space_group": "Pmc2_1", "property": "band gap under pressure", "method": {"name": "r²SCAN, from cells of slightly less and more volume with the shape and atoms relaxed, at 0 K", "program": "dft", "known_error": "In our tests of r²SCAN on nine mostly stiff crystals without moments, the gap's dE/d ln V was on average 1.0 eV from the measured one and its dE/dP 7 meV per GPa, though a soft crystal's error per GPa can be many times that."}, "notes": ["The slopes leave out spin–orbit coupling, which can change them.", "The remaining notes are on the crystal's structure and ground state.", "The gap in r²SCAN is typically 20 to 30% too narrow, by our tests."], "values": {"gap_slope_with_pressure_meV_per_GPa": -44.0, "gap_slope_with_log_volume_eV": 7.46, "least_direct_gap_slope_with_log_volume_eV": 8.69, "hydrostatic_bulk_modulus_GPa": 170}, "structure": {"cell": {"a": 4.083, "b": 5.685, "c": 5.747}, "sites": [["La", "2a", 0, 0.2477, 0], ["Ta", "2b", 0.5, 0.2594, 0.4846], ["O", "2b", 0.5, 0.0583, 0.1437], ["N", "2a", 0, 0.2185, 0.4501], ["N", "2b", 0.5, 0.4587, 0.7545]], "relaxed_in": "r²SCAN", "starting_structure": "a calculated one from the Open Quantum Materials Database"}, "ground_state": {"method": "r²SCAN", "program": "dft", "energy_above_hull_meV_per_atom": 11, "band_gap_eV": 1.48, "band_gap_with_spin_orbit_eV": 1.46, "magnetic_order": "none"}, "notes_on_the_results": {"notes": ["With 2% less and more volume (steps of 0.02 in ln V), and the shape and atoms relaxed, the pressure changes by +3.68 and −3.10 GPa, which is a bulk modulus of 170 GPa. Each 1% of volume changes a by 0.10%, b by 0.33% and c by 0.56%.", "The r²SCAN gap changes by −145 meV when squeezed and by +154 meV when stretched, so dE/d ln V is 7.46 eV and dE/dP is −44.0 meV per GPa.", "The least direct gap changes by −170 meV when squeezed and by +178 meV when stretched, so its dE/d ln V is 8.69 eV and its dE/dP is −51.3 meV per GPa.", "The remaining notes are on the crystal's structure and ground state.", "The crystal lies 11 meV per atom above another structure of this formula, one from OQMD in space group P1."]}, "run_times": {"this_property": ["r²SCAN relaxation in a fixed cell, 8 runs (10 atoms, 280 k-points): from 9 s (2 steps) to 20 s (6 steps) on 16 vCPUs (AMD EPYC), summing to 1.9 min.", "r²SCAN single point with band energies, 3 runs (10 atoms, 72 k-points): from 10 s (bands at 36 k-points) to 15 s (bands at 93 k-points) on 4 vCPUs (Intel Xeon), summing to 39 s.", "Together these used 32 vCPU-minutes."]}}